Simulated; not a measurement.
{"property": "hyperfine couplings of a paramagnetic defect, as ESR and ENDOR would see them", "host": "α-quartz SiO₂", "formula": "SiO2", "defect": "Be on a site of Si", "symbol": "Be_Si", "charge": -1, "spin_S": "1/2", "method": "Every coupling is calculated by DFT, and not measured, in the plane-wave PAW program VASP 6.6.1 (a patched build), with the tensors as in Szász, Hornos, Marsman and Gali (Phys. Rev. B 88, 075202). Each is under its method's name: the screened hybrid HSE06; DD-PBE0, an unscreened hybrid with a share of 1/ε∞ = 0.417 of exact exchange (with ε∞ from r²SCAN in our DFT code); the meta-GGA r²SCAN; or the GGA PBEsol. With less exact exchange a trapped carrier tends to spread further. The cell has 144 sites, on r²SCAN's lattice from our DFT code, with the Γ point alone, a cutoff of 400 eV and the PAW files Be_sv, O and Si_GW. The starting structure and the spin came from an earlier search over sites, shapes and spins, in r²SCAN and HSE06 in our DFT code. HSE06 relaxed it at that spin, aiming at forces under 0.05 eV/Å. Each method was then made self-consistent at that one structure and spin, from HSE06's orbitals. The contact term includes VASP's perturbative term for the core's polarisation at O, which VASP finds with a GGA's potential in every method. It leaves out the frozen core's polarisation at Si. The calculation is scalar-relativistic, with no spin–orbit coupling, and so has no g shift and no orbital term. It has no vibrations either. Nuclear spins, moments and abundances are from EasySpin's table, after Stone (IAEA INDC(NDS)-0658 and 0650).", "lab_check": "For nuclei other than transition-metal guests' own, the method passed its check against 73 measured couplings of 45 centres: HSE06's median error in a coupling's size was 7%, with 65 within 30%. DD-PBE0's was 7%, r²SCAN's 10% and PBEsol's 19%. HSE06's median error in 16 measured quadrupole couplings' sizes was 8%, and 58 of 71 centres had the point group of their source's model. Signs weren't checked, and many of the measured values were read from abstracts or from others' tables. Another 8 measured centres have no finished calculation.", "known_error": "In tests in HSE06 on a few centres, the largest coupling of the atom with the most spin changed by up to 7% in a cell twice as large (5 centres, in SiC, AlN, Si₃N₄ and HfO₂), by up to 3% with a higher cutoff and finer grids (9 centres), and by under 1% when relaxed further (10). In the first two of those tests, weaker couplings changed by up to 11% and 6%. All of those were at the Γ point. For five more centres in smaller cells of InGaZnO₄, In₂O₃ and ZnO, three of them at a mean-value point, the higher cutoff and finer grids changed none by over 4%. In narrower gaps the spin reaches further, and the errors are larger: for Se⁺ in Si, in PBEsol, 512 sites on a mesh changed the nearest Si's coupling by about 20%, and a weaker one by over a factor of two. Each PAW file was tested on a few small radicals or free ions, against all-electron X2C in PySCF in the same functional, with the coupling's operator by our own code. Each isotope below has VASP's error in a for the worst test with s-like spin, and for the worst with pure p or d spin, whose a comes from polarisation alone, where there was such a test. Those errors are percentages of the all-electron HSE06 value, and a positive one lies on the side away from zero. With p or d spin, much of r²SCAN's and PBEsol's difference from HSE06 in a is this error in the core's treatment, so b and the atoms' spins compare the functionals more fairly. The field gradients weren't tested in that way. Quadrupole couplings of B, Zn, Ga, Ge and In may be somewhat off. Searching 47 defects again, with three times the random moves, found a state that was over 0.1 eV lower at 5 of their 154 stable charges (3%), all in oxides.", "definitions": "Couplings are for H = S·A·I, with the state's whole spin S, and include the sign of the isotope's magnetic moment. The isotropic part a is the contact term. The axial part b is half of the dipolar principal value of largest size, so an axial tensor has a + 2b along its axis and a − b across it. At g = 2, 28.0 MHz splits a line by 1 mT. Vzz is the electric field gradient's principal value of largest size, and η is |Vxx − Vyy|/|Vzz|. In the methods other than HSE06, b and Vzz are from the principal values whose axes lie nearest to HSE06's. An atom's spin is the net spin, in electrons, of all the space that is nearer to it than to any other atom, so a vacancy's is shared among its neighbours. The parts by angular momentum are those within its PAW sphere, which misses much of a diffuse orbital and can take in some of a neighbour's. Places are in Å from the defect's middle. They and the axes are in the Cartesian frame of the primitive cell below. A small v is a vacancy.", "notes": ["The quadrupole coupling of Be may be somewhat too large, through its PAW file.", "In r²SCAN the a of Be is a little rough. "], "structure_in_HSE06": {"in_words": "One Be lies on a 4-fold site of Si, with 4 O at 1.55 to 1.65 Å.", "atoms_as_element_x_y_z_spin": ["Be 0.00 0.00 0.00 -0.01", "O 1.36 0.22 0.70 0.00", "O -0.07 -1.00 -1.19 0.00", "O -0.74 1.42 -0.36 0.47", "O -1.24 -0.28 1.06 0.50"]}, "spin_on_all_atoms_by_element": {"HSE06": {"Be": -0.01, "O": 1.0, "Si": 0.01}, "DD-PBE0": {"Be": -0.01, "O": 1.01, "Si": 0.0}, "r²SCAN": {"Be": -0.01, "O": 1.0, "Si": 0.01}, "PBEsol": {"Be": -0.01, "O": 0.99, "Si": 0.01}}, "isotopes": {"⁹Be": {"I": "3/2", "γ/2π_MHz/T": -5.983, "Q_barn": 0.0529, "natural_abundance_percent": 100.0, "tests_on_radicals": {"with s-like spin": {"all_electron_a_in_HSE06_MHz": -180, "VASP's_error_percent": {"HSE06": 0, "r²SCAN": -8, "PBEsol": 1}}, "VASP's_error_in_b_in_HSE06_percent": -4}}, "¹⁷O": {"I": "5/2", "γ/2π_MHz/T": -5.774, "Q_barn": -0.0256, "natural_abundance_percent": 0.038, "tests_on_radicals": {"with s-like spin": {"all_electron_a_in_HSE06_MHz": -275, "VASP's_error_percent": {"HSE06": 3, "r²SCAN": 15, "PBEsol": 6}}, "with pure p spin": {"all_electron_a_in_HSE06_MHz": -58.8, "VASP's_error_percent": {"HSE06": 5, "r²SCAN": 69, "PBEsol": 19}}, "VASP's_error_in_b_in_HSE06_percent": 2}}, "²⁹Si": {"I": "1/2", "γ/2π_MHz/T": -8.465, "natural_abundance_percent": 4.6832, "tests_on_radicals": {"with s-like spin": {"all_electron_a_in_HSE06_MHz": -416, "VASP's_error_percent": {"HSE06": 1, "r²SCAN": -5, "PBEsol": 2}}, "with pure p spin": {"all_electron_a_in_HSE06_MHz": -145, "VASP's_error_percent": {"HSE06": 3, "r²SCAN": -15, "PBEsol": 8}}, "VASP's_error_in_b_in_HSE06_percent": -1}}}, "about_the_shells": "No symmetry was imposed on the runs. The approximate point group has those of the crystal's operations that keep the nearby atoms within 0.07 Å (0.2 Å in a flexible network, if its bonds match), and the main spins and their couplings within 15%, in HSE06 or on a mesh if one was run. Spins and tensors are averaged over it, since the supercell and its k-point often have less symmetry than the defect. Where they split like nuclei by more than that, the group found is too low. A shell is the nuclei of one element that lie about as far from the defect's middle and whose principal values match within about 5% of the largest, by symmetry or by chance. Its values are their mean, and its place, neighbours and axis are those of one of them. Only the defect's own atoms, those with the most spin and the most strongly coupled are given, and none that lies nearly as close to the defect's image in the next cell. The values are for one frozen structure, whose spin can be gathered on fewer atoms than ESR finds. A real centre that hops or tunnels between like distortions shows their average, and one on another of the host's sites may differ.", "approximate_point_group": "C1", "shells": [{"nucleus": "⁹Be", "count": 1, "role": "the defect's own", "place_Å": "0.00 0.00 0.00", "from_the_nearest_atom_with_the_most_spin_Å": 1.65, "neighbours": "4 O at 1.55 to 1.65 Å", "spin_on_each_atom": {"HSE06": -0.011, "DD-PBE0": -0.014, "r²SCAN": -0.011, "PBEsol": -0.007}, "spin_in_its_sphere_in_HSE06": {"s": -0.003, "p": -0.008}, "isotropic_a_MHz": {"HSE06": 3.98, "DD-PBE0": 4.8, "r²SCAN": 4.01, "PBEsol": 2.92}, "axial_b_MHz": {"HSE06": 0.98, "DD-PBE0": 1.01, "r²SCAN": 0.93, "PBEsol": 0.81}, "principal_values_in_HSE06_MHz": [5.94, 3.4, 2.58], "axis_of_b_in_HSE06": "0.50 0.48 0.72", "quadrupole_coupling_eQVzz/h_MHz": {"HSE06": 0.89, "DD-PBE0": 0.92, "r²SCAN": 0.83, "PBEsol": 0.81}, "η_in_HSE06": 0.76}, {"nucleus": "¹⁷O", "count": 1, "place_Å": "-0.74 1.42 -0.36", "from_the_nearest_atom_with_the_most_spin_Å": 2.27, "neighbours": "1 Si at 1.62 Å and 1 Be at 1.64 Å", "spin_on_each_atom": {"HSE06": 0.467, "DD-PBE0": 0.466, "r²SCAN": 0.455, "PBEsol": 0.423}, "spin_in_its_sphere_in_HSE06": {"s": 0.011, "p": 0.39}, "isotropic_a_MHz": {"HSE06": -61.2, "DD-PBE0": -76.7, "r²SCAN": -79.1, "PBEsol": -35.5}, "core's_part_of_a_in_HSE06_MHz": 62.2, "axial_b_MHz": {"HSE06": -74.6, "DD-PBE0": -75.7, "r²SCAN": -72.3, "PBEsol": -64.9}, "principal_values_in_HSE06_MHz": [-210, 13.6, 13.0], "axis_of_b_in_HSE06": "0.67 0.52 -0.53", "quadrupole_coupling_eQVzz/h_MHz": {"HSE06": -7.34, "DD-PBE0": -7.56, "r²SCAN": -6.94, "PBEsol": -5.98}, "η_in_HSE06": 0.82}, {"nucleus": "¹⁷O", "count": 1, "role": "the one with the most spin in HSE06", "place_Å": "-1.24 -0.28 1.06", "neighbours": "1 Si at 1.61 Å and 1 Be at 1.65 Å", "spin_on_each_atom": {"HSE06": 0.497, "DD-PBE0": 0.523, "r²SCAN": 0.478, "PBEsol": 0.435}, "spin_in_its_sphere_in_HSE06": {"s": 0.009, "p": 0.414}, "isotropic_a_MHz": {"HSE06": -43.4, "DD-PBE0": -56.9, "r²SCAN": -64.5, "PBEsol": -21.4}, "core's_part_of_a_in_HSE06_MHz": 66.6, "axial_b_MHz": {"HSE06": -79.4, "DD-PBE0": -84.5, "r²SCAN": -76.0, "PBEsol": -66.8}, "principal_values_in_HSE06_MHz": [-202, 36.7, 35.5], "axis_of_b_in_HSE06": "-0.15 0.84 -0.52", "quadrupole_coupling_eQVzz/h_MHz": {"HSE06": 7.99, "DD-PBE0": 8.4, "r²SCAN": 7.51, "PBEsol": 6.95}, "η_in_HSE06": 0.97}, {"nucleus": "²⁹Si", "count": 1, "place_Å": "-2.63 -0.12 1.83", "from_the_nearest_atom_with_the_most_spin_Å": 1.61, "neighbours": "4 O at 1.61 to 1.62 Å", "spin_on_each_atom": {"HSE06": 0.003, "DD-PBE0": 0.0, "r²SCAN": 0.002, "PBEsol": 0.005}, "spin_in_its_sphere_in_HSE06": {"s": -0.002, "p": -0.003, "d": 0.005}, "isotropic_a_MHz": {"HSE06": 20.9, "DD-PBE0": 24.0, "r²SCAN": 21.4, "PBEsol": 17.2}, "axial_b_MHz": {"HSE06": 0.93, "DD-PBE0": 0.81, "r²SCAN": 0.9, "PBEsol": 1.09}, "principal_values_in_HSE06_MHz": [22.7, 20.1, 19.8], "axis_of_b_in_HSE06": "0.43 0.53 0.73"}, {"nucleus": "²⁹Si", "count": 1, "place_Å": "-1.63 1.98 -1.59", "from_the_nearest_atom_with_the_most_spin_Å": 3.51, "neighbours": "4 O at 1.61 to 1.63 Å", "spin_on_each_atom": {"HSE06": 0.004, "DD-PBE0": 0.003, "r²SCAN": 0.003, "PBEsol": 0.006}, "spin_in_its_sphere_in_HSE06": {"s": -0.002, "p": -0.001, "d": 0.005}, "isotropic_a_MHz": {"HSE06": 15.2, "DD-PBE0": 16.8, "r²SCAN": 16.9, "PBEsol": 14.0}, "axial_b_MHz": {"HSE06": -1.81, "DD-PBE0": -1.85, "r²SCAN": -1.62, "PBEsol": -1.5}, "principal_values_in_HSE06_MHz": [17.2, 16.8, 11.6], "axis_of_b_in_HSE06": "0.87 -0.04 0.49"}, {"nucleus": "¹⁷O", "count": 1, "place_Å": "-0.64 2.61 -2.72", "from_the_nearest_atom_with_the_most_spin_Å": 4.8, "neighbours": "2 Si at 1.61 to 1.63 Å", "spin_on_each_atom": {"HSE06": 0.021, "DD-PBE0": 0.016, "r²SCAN": 0.027, "PBEsol": 0.032}, "spin_in_its_sphere_in_HSE06": {"s": 0.001, "p": 0.018}, "isotropic_a_MHz": {"HSE06": -7.98, "DD-PBE0": -7.75, "r²SCAN": -10.0, "PBEsol": -7.49}, "core's_part_of_a_in_HSE06_MHz": 2.97, "axial_b_MHz": {"HSE06": -3.9, "DD-PBE0": -3.18, "r²SCAN": -4.99, "PBEsol": -5.33}, "principal_values_in_HSE06_MHz": [-15.8, -4.13, -4.03], "axis_of_b_in_HSE06": "0.41 -0.26 0.88", "quadrupole_coupling_eQVzz/h_MHz": {"HSE06": -5.59, "DD-PBE0": -5.71, "r²SCAN": -5.29, "PBEsol": -5.2}, "η_in_HSE06": 0.09}, {"nucleus": "¹⁷O", "count": 1, "place_Å": "-3.10 -1.53 2.49", "from_the_nearest_atom_with_the_most_spin_Å": 2.66, "neighbours": "2 Si at 1.61 to 1.62 Å", "spin_on_each_atom": {"HSE06": 0.011, "DD-PBE0": 0.009, "r²SCAN": 0.013, "PBEsol": 0.016}, "spin_in_its_sphere_in_HSE06": {"s": 0.001, "p": 0.009}, "isotropic_a_MHz": {"HSE06": -7.76, "DD-PBE0": -7.31, "r²SCAN": -9.25, "PBEsol": -8.52}, "core's_part_of_a_in_HSE06_MHz": 1.38, "axial_b_MHz": {"HSE06": -2.02, "DD-PBE0": -1.78, "r²SCAN": -2.46, "PBEsol": -2.57}, "principal_values_in_HSE06_MHz": [-11.8, -5.85, -5.63], "axis_of_b_in_HSE06": "0.94 0.06 -0.33", "quadrupole_coupling_eQVzz/h_MHz": {"HSE06": -5.56, "DD-PBE0": -5.68, "r²SCAN": -5.29, "PBEsol": -5.22}, "η_in_HSE06": 0.21}, {"nucleus": "²⁹Si", "count": 1, "place_Å": "-4.02 -2.18 3.65", "from_the_nearest_atom_with_the_most_spin_Å": 4.25, "neighbours": "4 O at 1.61 Å", "spin_on_each_atom": {"HSE06": 0.001, "DD-PBE0": 0.001, "r²SCAN": 0.001, "PBEsol": 0.001}, "spin_in_its_sphere_in_HSE06": {"p": 0.001}, "isotropic_a_MHz": {"HSE06": -1.98, "DD-PBE0": -1.59, "r²SCAN": -2.46, "PBEsol": -3.0}, "axial_b_MHz": {"HSE06": -0.37, "DD-PBE0": -0.34, "r²SCAN": -0.4, "PBEsol": -0.41}, "principal_values_in_HSE06_MHz": [-2.71, -1.62, -1.6], "axis_of_b_in_HSE06": "-0.46 -0.50 0.73"}], "agreement_between_methods": {"about": "Each is against HSE06. The overlap is 1 − Σ|s − s′|/Σ(|s| + |s′|) over all atoms, and is 1 where their spins are the same. The counts and the mean are over the shells above that have a principal value of 5 MHz or more in HSE06, and the mean is of the changes' sizes, in the principal value whose axis lies nearest to that of HSE06's largest.", "DD-PBE0": {"overlap_of_the_atoms'_spins": 0.98, "shells_with_the_same_sign_of_a": "7 of 7", "same_strongest_shell": true, "mean_change_in_the_largest_principal_value_percent": 11}, "r²SCAN": {"overlap_of_the_atoms'_spins": 0.97, "shells_with_the_same_sign_of_a": "7 of 7", "same_strongest_shell": true, "mean_change_in_the_largest_principal_value_percent": 10}, "PBEsol": {"overlap_of_the_atoms'_spins": 0.9, "shells_with_the_same_sign_of_a": "7 of 7", "same_strongest_shell": true, "mean_change_in_the_largest_principal_value_percent": 17}}, "host_crystal": {"space_group": "P3_221", "primitive_cell_Å": ["4.9192 0.0000 0.0000", "-2.4596 4.2602 0.0000", "0.0000 0.0000 5.4160"], "supercell_matrix": [[-2, 1, 0], [-2, -3, 0], [2, 1, 2]], "nearest_image_Å": 13}, "run_times": ["a rough start in PBEsol or PBEsol+U, an HSE06 relaxation, and the couplings in HSE06 and then in the three other methods, in VASP (144 atoms): 12,343 s on 16 vCPUs (Intel Xeon)."]}